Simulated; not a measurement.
{"formula": "AuTaS3", "space_group": "Pnma", "property": "spin–orbit splittings at the band edges", "method": {"name": "r²SCAN with spin–orbit coupling", "program": "dft", "known_error": "In our tests on 11 semiconductors with no atom heavier than tellurium, r²SCAN's split-off energies were typically 5% under the measured ones (in Carrier and Wei, arXiv:cond-mat/0403409), while its gaps are usually too narrow, and its spin splittings have had only one test against measurement (Sakano et al., arXiv:1205.3005)."}, "notes": ["The bands, and so the gap, were made self-consistent with spin–orbit coupling, with no atom moved.", "The crystal has an inversion, which with time reversal keeps every level twofold, so no band's spins are split.", "Coordinates of k are in the reciprocal axes of the conventional cell."], "caution": "The crystal's structure or ground state is in some doubt; see the notes after the results.", "structure": {"cell": {"a": 10.029, "b": 3.566, "c": 12.223}, "sites": [["Au", "4c", 0.2481, 0.25, 0.2211], ["Ta", "4c", 0.3876, 0.25, 0.8759], ["S", "4c", 0.2705, 0.25, 0.4222], ["S", "4c", 0.4329, 0.25, 0.0943], ["S", "4c", 0.4266, 0.25, 0.6914]], "relaxed_in": "r²SCAN", "starting_structure": "a calculated one from the Open Quantum Materials Database"}, "values": {"r²SCAN_gap_without_the_coupling_eV": 0.46, "r²SCAN_gap_with_the_coupling_eV": 0.43, "valence_top_at": "near k = (0, 0.08, 0.5)", "conduction_bottom_at": "Γ", "valence_spin_splitting_meV": 0, "valence_spin_splitting_coefficient_α_eV_Å": 0, "conduction_spin_splitting_meV": 0, "conduction_spin_splitting_coefficient_α_eV_Å": 0}, "ground_state": {"method": "r²SCAN", "program": "dft", "energy_above_hull_meV_per_atom": 84, "magnetic_order": "none"}, "notes_on_the_results": {"notes": ["Without the coupling, neither edge is a threefold level that lies clear of the other bands, so no split-off energy is given.", "The remaining notes are on the crystal's structure and ground state.", "Another structure of this formula, one built by analogy with a form of AgTaS₃, in space group Cmcm, lies 42 meV per atom below the crystal.", "In r²SCAN, a gap as narrow as this crystal's is often half the real one, or less."]}, "run_times": {"this_property": ["r²SCAN+SOC single point with band energies (20 atoms, 40 k-points, with a search for the band edges over many further k-points): 33 s on 16 vCPUs (Intel Xeon)."]}}